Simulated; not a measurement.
{"series": "Loss of a proton from Sr(II) with 1 × sulfate, at a net charge of q", "what_changes": "the net charge q, by protons", "about": "These values are gathered from the members' own records, and the series may have further members that aren't given here. A pair of members is compared in the methods that have both. The methods disagree on it if two put it in opposite orders, each by more than any stated margin, and it's otherwise too close to tell if one is within that margin. Signs are counted likewise. A percentage is null where the mean size is within the margin. Agreement between methods doesn't show that they're right.", "quantities": [{"quantity": "pKa, with 12 outer waters", "methods_and_checks": ["Single points in def2-TZVPD and SMD water, with any CCSD(T) in a local approximation (DLPNO) and near its basis limit, on B3LYP-D4's structures and vibrations of the lowest forms that a learned potential proposed, at 25 °C. Any CCSD(T) has ωB97M-V's outer waters. All methods share their arrangements, which scatter by about 6 kJ/mol a solute, so small differences between members may be chance. Against 183 pKa values of complexes and oxoacids that were measured, or follow from measured constants, ωB97M-V's values with 12 outer waters were 1.6 powers of ten off on average (26% of their mean size), with a mean error of −0.3. The other methods' average misses were: PBE0-D3(BJ) 2.2, r²SCAN-D4 2.6, CCSD(T) 2.1 (on 81). Between like-charged cases that differ only in the ion or the ligand, the 1548 changes were off by 55% of their measured mean size, and 90% of the 1221 of a power of ten or more had the right sign. Within one oxidation state, the 563 changes were off by 80% of their measured mean size, and 85% of the 362 of a power of ten or more had the right sign. The check of ωB97M-V, whose marks were 2 powers of ten, 50% and 85%, was missed. "], "members": [{"member": "q = +1", "note": "[Sr(HSO₄)(H₂O)₇]⁺ ⇌ [Sr(SO₄)(H₂O)₇] + H⁺.", "ωB97M-V": 0.6, "PBE0-D3(BJ)": 2.4, "r²SCAN-D4": 0.6}, {"member": "q = 0", "note": "[Sr(SO₄)(H₂O)₇] ⇌ [Sr(SO₄)(OH)(H₂O)₅]⁻ + H₂O + H⁺.", "ωB97M-V": 15.0, "PBE0-D3(BJ)": 12.2, "r²SCAN-D4": 12.3}], "agreement": {"margin": 0.5, "all methods": {"on_each_member's_sign": {"agree": 2, "disagree": 0}, "on_each_pair's_order": {"agree": 1, "disagree": 0}}, "PBE0-D3(BJ) against ωB97M-V": {"on_each_member's_sign": {"agree": 2, "disagree": 0}, "on_each_pair's_order": {"agree": 1, "disagree": 0}, "mean_difference": -0.5, "mean_absolute_difference_as_percent_of_the_mean_size": 29.5, "mean_absolute_difference_in_changes_between_members_as_percent_of_their_mean_size": 31.9}, "r²SCAN-D4 against ωB97M-V": {"on_each_member's_sign": {"agree": 2, "disagree": 0}, "on_each_pair's_order": {"agree": 1, "disagree": 0}, "mean_difference": -1.35, "mean_absolute_difference_as_percent_of_the_mean_size": 17.3, "mean_absolute_difference_in_changes_between_members_as_percent_of_their_mean_size": 18.7}}}, {"quantity": "pKa, with no outer waters", "methods_and_checks": ["Single points in def2-TZVPD and SMD water, with any CCSD(T) in a local approximation (DLPNO) and near its basis limit, on B3LYP-D4's structures and vibrations of the lowest forms that a learned potential proposed, at 25 °C. Each species' form was chosen by ωB97M-V, allowing for outer waters, and so needn't be its lowest without them, or in another method. Against 184 pKa values of complexes and oxoacids that were measured, or follow from measured constants, ωB97M-V's values with no outer waters were 3.7 powers of ten off on average (61% of their mean size), with a mean error of −1.6. The other methods' average misses were: PBE0-D3(BJ) 3.7, r²SCAN-D4 3.6, LC-ωPBE-D3(BJ) 3.8, CCSD(T) 4.3 (on 98). Between like-charged cases that differ only in the ion or the ligand, the 1583 changes were off by 91% of their measured mean size, and 87% of the 1256 of a power of ten or more had the right sign. Within one oxidation state, the 564 changes were off by 118% of their measured mean size, and 85% of the 363 of a power of ten or more had the right sign. The check of ωB97M-V, whose marks were 2 powers of ten, 50% and 85%, was missed. "], "members": [{"member": "q = +1", "note": "[Sr(HSO₄)(H₂O)₇]⁺ ⇌ [Sr(SO₄)(H₂O)₇] + H⁺.", "ωB97M-V": 0.3, "PBE0-D3(BJ)": 2.9, "r²SCAN-D4": 1.9, "LC-ωPBE-D3(BJ)": 3.0}, {"member": "q = 0", "note": "[Sr(SO₄)(H₂O)₇] ⇌ [Sr(SO₄)(OH)(H₂O)₅]⁻ + H₂O + H⁺.", "ωB97M-V": 17.0, "PBE0-D3(BJ)": 18.9, "r²SCAN-D4": 17.9, "LC-ωPBE-D3(BJ)": 19.2}], "agreement": {"margin": 0.5, "all methods": {"on_each_member's_sign": {"agree": 1, "disagree": 0, "too_close_to_tell": 1}, "on_each_pair's_order": {"agree": 1, "disagree": 0}}, "PBE0-D3(BJ) against ωB97M-V": {"on_each_member's_sign": {"agree": 1, "disagree": 0, "too_close_to_tell": 1}, "on_each_pair's_order": {"agree": 1, "disagree": 0}, "mean_difference": 2.25, "mean_absolute_difference_as_percent_of_the_mean_size": 26.0, "mean_absolute_difference_in_changes_between_members_as_percent_of_their_mean_size": 4.2}, "r²SCAN-D4 against ωB97M-V": {"on_each_member's_sign": {"agree": 1, "disagree": 0, "too_close_to_tell": 1}, "on_each_pair's_order": {"agree": 1, "disagree": 0}, "mean_difference": 1.25, "mean_absolute_difference_as_percent_of_the_mean_size": 14.5, "mean_absolute_difference_in_changes_between_members_as_percent_of_their_mean_size": 4.2}, "LC-ωPBE-D3(BJ) against ωB97M-V": {"on_each_member's_sign": {"agree": 1, "disagree": 0, "too_close_to_tell": 1}, "on_each_pair's_order": {"agree": 1, "disagree": 0}, "mean_difference": 2.45, "mean_absolute_difference_as_percent_of_the_mean_size": 28.3, "mean_absolute_difference_in_changes_between_members_as_percent_of_their_mean_size": 3.0}}}]}